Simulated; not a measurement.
{"formula": "La2HfO5", "space_group": "C2/c", "property": "electric field gradients and quadrupole couplings", "method": {"name": "r²SCAN", "program": "dft", "known_error": "In our tests on 74 crystals, 83 quadrupole couplings of various elements lay typically 10% from the measured ones, and within 25% four times in five, though small ones can be far off."}, "notes": ["The gradients are for atoms at rest. Vzz is the tensor's principal value of largest size. A coupling is the size of eQVzz/h, for the isotope's tabulated quadrupole moment Q (Stone, IAEA, INDC(NDS)-0833, 2021). A site's number counts its element's sites in the structure's order.", "Spin–orbit coupling is left out, which can move the gradients at and beside Hf. In our tests it moved some heavy elements' by next to nothing, and Bi's in Bi₂Se₃ by over half.", "The remaining notes are on the crystal's structure and ground state.", "The gap in r²SCAN is typically 20 to 30% too narrow, by our tests."], "caution": "Some of these results are doubtful; see the notes after them.", "values": {"sites": {"La": {"Vzz_1e21_V_per_m2": 20.7, "asymmetry": 0.39, "Vzz_axis": "at 29° to its shortest bond (to O)", "isotope": "139La", "quadrupole_coupling_size_MHz": 103, "highest_NQR_line_MHz": 21.7}, "Hf": {"Vzz_1e21_V_per_m2": 27.5, "asymmetry": 0.54, "isotope": "177Hf", "quadrupole_coupling_size_MHz": 2239, "highest_NQR_line_MHz": 465}, "O1": {"Vzz_1e21_V_per_m2": 2.27, "asymmetry": 0.17, "isotope": "17O", "quadrupole_coupling_size_MHz": 1.41, "highest_NQR_line_MHz": 0.42}, "O2": {"Vzz_1e21_V_per_m2": 2.06, "asymmetry": 0.99, "isotope": "17O", "quadrupole_coupling_size_MHz": 1.27, "highest_NQR_line_MHz": 0.338}, "O3": {"Vzz_1e21_V_per_m2": 2.02, "asymmetry": 0.23, "isotope": "17O", "quadrupole_coupling_size_MHz": 1.25, "highest_NQR_line_MHz": 0.371}}}, "structure": {"cell": {"a": 11.718, "b": 5.624, "c": 7.889, "beta": 110.5}, "sites": [["La", "8f", 0.1712, 0.4739, 0.3325], ["Hf", "4a", 0, 0, 0], ["O", "4e", 0, 0.1319, 0.25], ["O", "8f", 0.1367, 0.2475, 1.0347], ["O", "8f", 0.1473, 0.2409, 0.6031]], "relaxed_in": "r²SCAN", "starting_structure": "a calculated one from the Materials Project"}, "ground_state": {"method": "r²SCAN", "program": "dft", "energy_above_hull_meV_per_atom": 49, "magnetic_order": "none"}, "notes_on_the_results": {"notes": ["Where the asymmetry is near 1, Vzz's sign and axis say little.", "The remaining notes are on the crystal's structure and ground state.", "The crystal's relaxation moved far from the starting structure.", "Another structure of this formula, one from the Materials Project in space group Pnma, lies 22 meV per atom below the crystal."]}, "run_times": {"this_property": ["r²SCAN single point with electric field gradients (16 atoms, 200 k-points): 10 s on 16 vCPUs (AMD EPYC)."]}}